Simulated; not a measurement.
{"material": "amorphous SiO₂/largely crystalline HfO₂ with an oxide layer of 75% Sm and 25% Ti", "family": "dipole layers between amorphous silica and largely crystalline hafnia", "design": {"dopant": "Ti", "codopant": "Sm", "share": 75}, "added_cations_1e14_per_cm2": {"Sm": 5.44, "Ti": 1.81}, "method": "Learned potentials made this structure. NEP89 quenched the two films, and PET-MAD relaxed them, and then, with every mass set to 25 u, melted the middle of the stack at 5000 K, held it at 3200 K for 4.5 ps, cooled it to 1400 K in 9 ps and then to 100 K, and relaxed it. r²SCAN in our DFT code at 500 eV (PAW, Γ point, dipole correction) then relaxed it for up to 12 steps, towards 0.12 eV/Å. Atoms tagged 0 stayed where the potentials put them, and those tagged 2 moved as one body. The undoped stacks' and crystalline oxides' values were calculated beforehand in our DFT code, with the same PAW files. A threshold shift is the vacuum step of a blank, which is the same stack with a layer of HfO₂, less this stack's. The learned potential is poor for open 4f shells, so it melted Y in place of Sm, and only the DFT relaxation tells the two apart. There Sm is trivalent, with its 4f electrons held in the core, so their levels are left out of the gap.", "check_against_measurements": "This method missed its check: for six elements, differences between mean shifts were 0.32 V off, where 0.25 was allowed and predicting no change gives 0.44. That supports a large change's direction, and not its size. The other quantities are unchecked. No measured shift was compared for Sm. Measured with Ti alone, in other stacks: about +0.25 V for 1 nm of its oxide (Maeng et al., Applied Physics Letters 96, 082905, 2010).", "limits": "There is no silicon channel, gate metal or fixed charge, and the layer was put at the interface by hand. The potentials have no explicit long-range electrostatics. PET-MAD's energies favour large dipoles more than r²SCAN's do, so it probably exaggerates differences between layers. The slab's free faces can set its gap. The melt's height is fixed by an assumed volume for each oxide, which the added thickness mostly repeats.", "note": "This is one small glass. Its step scatters from glass to glass by 0.6 to 1.2 V, depending on the layer, so only the mean of many is a prediction. A state's shares are as our DFT code divides it among the atoms, and another division would give other shares.", "caution": "Some of these results are doubtful; see the notes after them.", "zero_of_the_shifts": "The blank only adds HfO₂ to HfO₂, which should shift nothing, yet its vacuum step lies 0.26 ± 0.05 V from that of the stack with no layer, for an unknown cause. So the zero of these shifts is unsure by about that much, and those from the blank were mostly more negative than the measured ones.", "threshold_shift_of_all_cells_V": {"mean": -0.375, "standard_error": 0.073, "cells": 128, "mean_from_the_stack_with_no_layer": -0.11}, "r2SCAN": {"vacuum_step_hafnia_less_silica_eV": -1.398, "slab_gap_eV": 3.839, "highest_filled_state_shares": {"Si": 0.03, "O": 0.93, "Hf": 0.0, "Ti": 0.02, "Sm": 0.02}, "lowest_empty_state_shares": {"Si": 0.01, "O": 0.22, "Hf": 0.08, "Ti": 0.67, "Sm": 0.02}, "threshold_shift_V": 0.777, "largest_force_left_eV_per_angstrom": 0.197, "dopants": {"Sm": {"effective_coordination_number": 5.29, "oxygen_bond_angstrom": 2.318, "share_of_its_oxygens_on_Si": 0.44, "share_of_its_oxygens_on_Hf": 0.59}, "Ti": {"effective_coordination_number": 3.95, "oxygen_bond_angstrom": 1.854, "share_of_its_oxygens_on_Si": 0.22, "share_of_its_oxygens_on_Hf": 0.56}}, "Si_O_Si_bridges": 40, "oxygens_on_one_Si": 16, "O_O_bonds": 0}, "structure_from_the_learned_potentials": {"cell_angstrom": [10.5, 10.5, 30.0], "elements": "Si O O Si Si O O O O Si O O O Si O Si O Si O O O O Si O Si Si Si Si O O Si O O O Si Si Si Si O O O O Si O O O Si O O O O O O O O Si O O O O O O O O O Si O Si O Si O Si O O O Hf O O Hf O Hf Hf Hf O O Hf Hf O Hf O O O Hf O Hf O O O O O Hf Hf O O Hf O Hf O O O O O O Hf Hf O O Hf O O O O O Hf O Hf O O O Hf O Hf O O O Hf Hf O O Hf O O O O Ti O O O Sm O O Ti Sm Sm Sm Sm Sm O O O O O O O O", "tags": "011110101110101011011100011100110011010010000101001111111101111000100001212211212121211222211211112122212211112111122122121122222212211212112121111111111111111111111", "positions_angstrom": [[6.169, 8.598, 8.787], [9.203, 10.343, 12.842], [9.815, 3.246, 9.836], [9.924, 10.102, 11.402], [9.982, 7.423, 17.707], [3.147, 6.063, 7.028], [3.363, 5.705, 11.152], [7.966, 6.501, 6.285], [5.346, 8.035, 10.08], [7.536, 5.778, 11.927], [1.651, 7.553, 11.746], [3.481, 0.656, 8.448], [6.036, 5.416, 11.431], [1.668, 5.991, 7.718], [6.28, 9.892, 11.584], [1.436, 3.488, 6.419], [4.421, 5.363, 13.607], [1.594, 2.605, 12.875], [7.749, 8.847, 8.978], [3.662, 10.187, 19.056], [4.898, 1.291, 10.447], [1.033, 10.129, 11.643], [9.06, 3.06, 6.765], [9.16, 4.525, 7.409], [2.323, 1.757, 8.635], [10.055, 4.073, 11.186], [4.582, 5.045, 11.968], [1.89, 6.287, 10.782], [2.502, 4.258, 5.406], [5.231, 5.897, 5.628], [8.709, 7.799, 9.763], [8.635, 4.583, 11.744], [0.892, 1.212, 9.157], [1.892, 6.64, 9.198], [5.136, 8.786, 11.526], [3.254, 4.589, 14.496], [6.396, 6.218, 6.772], [2.13, 9.063, 12.202], [6.425, 4.864, 7.709], [9.197, 1.808, 7.798], [2.279, 5.557, 15.344], [5.918, 7.503, 7.628], [6.14, 3.351, 7.132], [2.119, 2.193, 7.083], [5.834, 2.175, 8.202], [2.922, 2.859, 9.689], [3.899, 4.96, 6.055], [3.59, 9.31, 11.542], [10.445, 3.09, 5.824], [4.702, 3.563, 6.383], [2.213, 9.129, 13.806], [2.645, 1.752, 12.0], [0.671, 5.23, 11.037], [0.122, 2.981, 12.283], [5.403, 7.927, 12.93], [3.783, 2.318, 10.979], [4.54, 3.453, 11.793], [9.264, 0.72, 10.389], [7.493, 2.953, 6.25], [2.743, 9.671, 16.587], [7.976, 6.973, 10.94], [9.768, 8.686, 10.587], [1.095, 9.622, 18.589], [9.209, 6.753, 8.616], [0.376, 6.528, 6.798], [5.028, 0.92, 8.866], [0.668, 7.383, 16.583], [9.854, 1.72, 9.28], [5.696, 10.062, 8.366], [9.309, 6.097, 7.168], [1.32, 4.409, 7.779], [2.643, 9.304, 18.143], [7.344, 10.085, 22.776], [9.225, 9.423, 20.886], [2.091, 2.35, 24.542], [5.595, 3.721, 23.067], [7.036, 8.3, 15.078], [5.875, 1.022, 20.529], [3.846, 6.305, 24.17], [10.46, 1.285, 19.269], [2.094, 3.72, 23.069], [5.389, 6.633, 17.608], [9.094, 8.971, 23.069], [7.024, 5.517, 18.63], [5.597, 5.16, 24.593], [7.066, 2.407, 19.82], [0.526, 5.805, 20.515], [7.343, 7.559, 22.585], [0.346, 6.306, 24.17], [0.342, 7.558, 22.585], [9.094, 7.601, 24.542], [2.59, 6.286, 20.539], [3.953, 7.826, 20.294], [5.596, 10.41, 24.592], [1.504, 2.619, 19.419], [6.512, 5.716, 16.094], [9.228, 6.02, 17.272], [9.101, 6.145, 20.937], [2.092, 7.6, 24.544], [2.297, 3.983, 13.332], [2.094, 8.97, 23.071], [7.346, 6.306, 24.169], [3.839, 7.558, 22.586], [4.732, 1.355, 16.717], [0.345, 1.057, 24.167], [0.344, 10.084, 22.779], [0.562, 10.164, 20.488], [5.244, 6.284, 20.609], [8.387, 3.685, 20.555], [9.67, 3.689, 16.184], [0.341, 2.308, 22.583], [6.112, 0.844, 14.35], [3.743, 2.647, 19.502], [7.812, 4.506, 16.901], [7.316, 5.475, 20.602], [9.094, 10.409, 24.593], [3.838, 2.308, 22.583], [4.3, 3.108, 17.533], [0.346, 4.835, 22.78], [2.095, 10.409, 24.593], [5.242, 9.206, 21.047], [5.592, 2.351, 24.538], [3.84, 3.484, 15.514], [3.912, 4.684, 20.38], [2.097, 5.158, 24.594], [3.845, 1.057, 24.168], [9.092, 2.351, 24.538], [3.845, 4.834, 22.779], [5.592, 7.601, 24.541], [9.095, 3.722, 23.067], [8.194, 0.632, 16.161], [7.345, 1.058, 24.166], [3.844, 10.084, 22.779], [0.296, 0.889, 16.357], [2.18, 2.765, 17.465], [5.594, 8.972, 23.068], [3.96, 0.604, 20.786], [7.34, 2.31, 22.582], [5.753, 3.836, 20.907], [9.528, 0.201, 17.685], [9.096, 5.16, 24.593], [0.254, 7.12, 19.109], [7.346, 4.837, 22.777], [7.93, 0.794, 18.894], [6.489, 1.482, 15.896], [7.304, 3.045, 15.458], [0.521, 4.384, 19.04], [2.033, 3.915, 20.981], [9.526, 1.934, 14.876], [2.251, 9.037, 20.993], [1.98, 1.139, 20.802], [6.091, 7.002, 14.503], [7.196, 9.738, 13.439], [2.46, 1.149, 15.803], [7.168, 9.51, 19.929], [0.725, 4.962, 16.88], [2.506, 7.797, 15.421], [9.054, 8.752, 17.861], [4.194, 5.06, 18.323], [7.451, 6.137, 13.483], [6.45, 3.068, 17.979], [1.195, 1.794, 14.189], [4.595, 7.263, 15.853], [3.211, 7.776, 18.335], [5.894, 8.133, 18.755]]}, "structure_after_r2SCAN": {"cell_angstrom": [10.5, 10.5, 30.0], "elements": "Si O O Si Si O O O O Si O O O Si O Si O Si O O O O Si O Si Si Si Si O O Si O O O Si Si Si Si O O O O Si O O O Si O O O O O O O O Si O O O O O O O O O Si O Si O Si O Si O O O Hf O O Hf O Hf Hf Hf O O Hf Hf O Hf O O O Hf O Hf O O O O O Hf Hf O O Hf O Hf O O O O O O Hf Hf O O Hf O O O O O Hf O Hf O O O Hf O Hf O O O Hf Hf O O Hf O O O O Ti O O O Sm O O Ti Sm Sm Sm Sm Sm O O O O O O O O", "tags": "011110101110101011011100011100110011010010000101001111111101111000100001212211212121211222211211112122212211112111122122121122222212211212112121111111111111111111111", "positions_angstrom": [[6.169, 8.598, 8.787], [9.378, 10.236, 12.81], [9.788, 3.256, 9.826], [10.004, 10.063, 11.32], [9.922, 6.896, 17.369], [3.147, 6.063, 7.028], [3.453, 5.672, 11.118], [7.966, 6.501, 6.285], [5.352, 7.986, 10.059], [7.623, 5.821, 11.941], [1.79, 7.511, 11.827], [3.481, 0.656, 8.448], [6.136, 5.348, 11.511], [1.668, 5.991, 7.718], [6.448, 9.642, 11.64], [1.436, 3.488, 6.419], [4.461, 5.18, 13.599], [1.626, 2.544, 12.834], [7.749, 8.847, 8.978], [3.684, 9.559, 18.873], [4.936, 1.213, 10.457], [1.123, 10.095, 11.464], [9.06, 3.06, 6.765], [9.16, 4.525, 7.409], [2.323, 1.757, 8.635], [10.112, 4.07, 11.172], [4.648, 4.969, 11.95], [1.974, 6.263, 10.779], [2.502, 4.258, 5.406], [5.231, 5.897, 5.628], [8.719, 7.807, 9.731], [8.746, 4.643, 11.81], [0.892, 1.212, 9.157], [1.892, 6.64, 9.198], [5.185, 8.677, 11.547], [3.351, 4.266, 14.455], [6.396, 6.218, 6.772], [2.226, 9.102, 12.108], [6.425, 4.864, 7.709], [9.197, 1.808, 7.798], [2.358, 5.103, 15.396], [5.918, 7.503, 7.628], [6.14, 3.351, 7.132], [2.119, 2.193, 7.083], [5.834, 2.175, 8.202], [2.942, 2.821, 9.717], [3.899, 4.96, 6.055], [3.685, 9.334, 11.481], [10.445, 3.09, 5.824], [4.702, 3.563, 6.383], [2.269, 9.29, 13.717], [2.711, 1.652, 12.02], [0.754, 5.212, 11.042], [0.183, 2.91, 12.184], [5.253, 7.738, 12.919], [3.822, 2.244, 10.984], [4.623, 3.387, 11.731], [9.285, 0.696, 10.379], [7.493, 2.953, 6.25], [2.754, 9.03, 16.415], [7.993, 6.987, 10.903], [9.83, 8.649, 10.528], [1.126, 8.913, 18.427], [9.209, 6.753, 8.616], [0.376, 6.528, 6.798], [5.028, 0.92, 8.866], [0.492, 7.07, 16.16], [9.854, 1.72, 9.28], [5.696, 10.062, 8.366], [9.309, 6.097, 7.168], [1.32, 4.409, 7.779], [2.675, 8.654, 17.962], [7.384, 9.451, 22.59], [9.304, 8.794, 20.725], [2.131, 1.715, 24.356], [5.635, 3.087, 22.881], [6.743, 8.017, 15.331], [5.938, 0.436, 20.273], [3.886, 5.67, 23.984], [10.556, 0.63, 19.028], [2.134, 3.085, 22.883], [5.256, 6.081, 17.445], [9.134, 8.337, 22.883], [7.023, 4.898, 18.466], [5.637, 4.525, 24.407], [7.097, 1.86, 19.576], [0.547, 5.209, 20.272], [7.383, 6.925, 22.399], [0.386, 5.672, 23.984], [0.382, 6.924, 22.399], [9.134, 6.966, 24.357], [2.598, 5.661, 20.355], [3.988, 7.204, 20.151], [5.636, 9.775, 24.406], [1.568, 1.977, 19.253], [6.407, 5.277, 15.893], [9.098, 5.568, 16.886], [9.14, 5.652, 20.628], [2.131, 6.965, 24.359], [2.378, 3.912, 13.196], [2.134, 8.336, 22.885], [7.386, 5.672, 23.983], [3.879, 6.924, 22.4], [4.714, 0.8, 16.477], [0.384, 0.422, 23.981], [0.384, 9.449, 22.593], [0.617, 9.543, 20.293], [5.268, 5.658, 20.479], [8.405, 3.116, 20.4], [9.564, 3.09, 16.259], [0.38, 1.673, 22.397], [6.139, 0.28, 14.177], [3.786, 2.012, 19.323], [7.728, 4.005, 16.692], [7.347, 4.912, 20.426], [9.134, 9.775, 24.407], [3.878, 1.673, 22.398], [4.26, 2.521, 17.335], [0.386, 4.201, 22.594], [2.135, 9.774, 24.407], [5.267, 8.624, 20.874], [5.632, 1.716, 24.352], [3.976, 3.067, 15.314], [3.948, 4.054, 20.216], [2.137, 4.524, 24.408], [3.885, 0.422, 23.982], [9.132, 1.716, 24.353], [3.885, 4.2, 22.593], [5.632, 6.966, 24.355], [9.135, 3.087, 22.881], [8.192, 0.088, 15.938], [7.385, 0.423, 23.98], [3.884, 9.449, 22.593], [0.325, 0.24, 16.038], [2.193, 2.215, 17.295], [5.634, 8.337, 22.882], [4.027, -0.002, 20.588], [7.38, 1.676, 22.396], [5.783, 3.218, 20.728], [9.584, -0.347, 17.428], [9.136, 4.525, 24.407], [0.343, 6.266, 18.597], [7.385, 4.202, 22.591], [8.024, 0.304, 18.664], [6.486, 0.97, 15.694], [7.269, 2.562, 15.212], [0.483, 3.672, 18.99], [2.109, 3.266, 20.817], [9.483, 1.502, 14.632], [2.276, 8.388, 20.816], [2.039, 0.497, 20.634], [5.948, 6.741, 14.552], [7.467, 9.129, 13.463], [2.555, 0.494, 15.38], [7.243, 8.927, 19.691], [0.716, 4.403, 16.847], [2.354, 7.371, 14.982], [9.05, 8.218, 17.762], [4.182, 4.449, 18.172], [7.582, 6.416, 13.428], [6.426, 2.489, 17.742], [1.211, 1.81, 14.176], [4.432, 6.828, 15.741], [3.226, 7.13, 18.2], [5.833, 7.484, 18.635]]}, "notes_on_the_results": {"known_limit": "Where our DFT code holds a lanthanide's 4f shell in the core, it uses pslibrary's PAW files with an added f projector. That projector was set by agreement with VASP, so a repeat in VASP isn't wholly independent. "}, "run_times": ["melt and quench of 2 cells with the learned potential PET-MAD, 64 runs (165 atoms): 2,816 to 5,030 s each on 4 vCPUs (AMD EPYC, Intel Xeon).", "r²SCAN relaxation in our DFT code, 128 runs (165 atoms): 167 to 1,316 s each on 16 vCPUs (AMD EPYC, Intel Xeon).", "HSE06 single point in our DFT code, 4 runs (165 atoms): 504 to 948 s each on 16 vCPUs (AMD EPYC, Intel Xeon)."]}